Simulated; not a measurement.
{"formula": "YAuAl4Si2", "space_group": "R-3m", "property": "electric field gradients and quadrupole couplings", "method": {"name": "r²SCAN", "program": "dft", "known_error": "These runs use's own PAW data, which differ from the ground state's."}, "notes": ["The gradients are for atoms at rest. Vzz is the tensor's principal value of largest size. A coupling is the size of eQVzz/h, for the isotope's tabulated quadrupole moment Q (Stone, IAEA, INDC(NDS)-0833, 2021). A site's number counts its element's sites in the structure's order.", "Spin–orbit coupling is left out, which can move the gradients at and beside Au. In our tests it moved some heavy elements' by next to nothing, and Bi's in Bi₂Se₃ by over half."], "caution": "Some of these results are doubtful; see the notes after them.", "structure": {"cell": {"a": 4.179, "c": 30.724}, "sites": [["Y", "3a", 0, 0, 0], ["Au", "3b", 0, 0, 0.5], ["Al", "6c", 0, 0, 0.1937], ["Al", "6c", 0, 0, 0.4154], ["Si", "6c", 0, 0, 0.2771]], "relaxed_in": "r²SCAN", "starting_structure": "a guess, made by putting other elements into another crystal's structure, and relaxing or resizing it with learned potentials"}, "values": {"sites": {"Y": {"Vzz_1e21_V_per_m2": 0.6, "asymmetry": 0.0}, "Au": {"Vzz_1e21_V_per_m2": 7.64, "asymmetry": 0.0, "Vzz_axis": "along c (towards a neighbouring Al)", "isotope": "197Au", "quadrupole_coupling_size_MHz": 101, "highest_NQR_line_MHz": 50.5}, "Al1": {"Vzz_1e21_V_per_m2": 1.1, "asymmetry": 0.0, "isotope": "27Al", "quadrupole_coupling_size_MHz": 3.91, "highest_NQR_line_MHz": 1.17}, "Al2": {"Vzz_1e21_V_per_m2": -1.1, "asymmetry": 0.0, "isotope": "27Al", "quadrupole_coupling_size_MHz": 3.9, "highest_NQR_line_MHz": 1.17}, "Si": {"Vzz_1e21_V_per_m2": -1.35, "asymmetry": 0.0}}}, "ground_state": {"method": "r²SCAN", "program": "dft", "energy_above_hull_meV_per_atom": 0, "magnetic_order": "none"}, "notes_on_the_results": {"notes": ["By Löwdin's projections in the DFT code, Au's d orbitals hold 9.47 electrons, and dxy + dx²−y² − (dxz + dyz)/2 − dz² is +0.02, with z along the axis of Vzz. These counts move charge from anions to cations, so they compare only between sites with like neighbours, and to about 0.03 electron. A positive imbalance makes Vzz more positive, but uneven p orbitals, which aren't counted, often outweigh it.", "The gradient at Au is less sure than the known error says. Those of linear gold(I) were 11 to 38% too small, and those of square-planar gold(III) up to 1.9 mm/s off, most of all where the measured one is near zero.", "At Y, Al1, Al2 and Si, a coarser mesh of k-points may change the gradient by up to a quarter, or by 0.04 × 10²¹ V/m² where it is small."]}, "run_times": {"this_property": ["r²SCAN single point with electric field gradients (8 atoms, 3,267 k-points): 72 s on 4 vCPUs (Intel Xeon).", "r²SCAN single point with electric field gradients on a coarser k-mesh as a check (8 atoms, 1,350 k-points): 26 s on 4 vCPUs (Intel Xeon).", "r²SCAN single point (8 atoms, 722 k-points): 11 s on 4 vCPUs (AMD EPYC).", "Together these used 7.3 vCPU-minutes."]}}